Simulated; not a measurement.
{"formula": "La2InRhO6", "space_group": "P2_1/c", "property": "large polarons", "method": {"name": "r²SCAN, by Fröhlich's model and Feynman's solution of it, from the band masses, the Born charges and the vibrations at Γ", "program": "dft", "known_error": "In our tests on six simple semiconductors and halides, the electrons' coupling lay within 20% of the value that follows from measurements in five (listed by Devreese, arXiv:cond-mat/0004497) and was half of it in CuCl (whose measured phonon we took from memory), and holes, edges of d or f bands and compounds of Pb, Bi or Po weren't tested."}, "notes": ["Spin–orbit coupling is left out. Where an edge is made of the levels of In, other than s levels, it can change that carrier's mass severalfold, and the other values change with the mass.", "Masses are in electron masses, at the polar phonons' energy from each band edge, and α is the Fröhlich coupling. The model leaves out short-range forces, which can trap a carrier whatever its α.", "Here k is in the reciprocal vectors of the cell that is given.", "The remaining notes are on the crystal's structure and ground state.", "The gap of an oxide of Zn, Cd, In or tetravalent Sn in r²SCAN is often half the real one."], "values": {"electron_frohlich_coupling": null, "electron_polaron_binding_meV": null, "electron_polaron_mass_m_e": null, "hole_frohlich_coupling": 3.16, "hole_polaron_binding_meV": 175, "hole_polaron_mass_m_e": 4.4, "mean_longitudinal_polar_phonon_meV": 53}, "structure": {"cell": {"a": 5.643, "b": 5.835, "c": 9.778, "beta": 124.56}, "sites": [["La", "4e", 0.2655, 0.0552, 0.7503], ["In", "2a", 0, 0, 0], ["Rh", "2d", 0.5, 0, 0.5], ["O", "4e", 0.1543, 0.0326, 0.2562], ["O", "4e", 0.257, 0.698, 0.0524], ["O", "4e", 0.3612, 0.2071, 0.0543]], "relaxed_in": "r²SCAN", "starting_structure": "a calculated one from the Alexandria database"}, "ground_state": {"method": "r²SCAN", "program": "dft", "energy_above_hull_meV_per_atom": 13, "magnetic_order": "none"}, "notes_on_the_results": {"notes": ["ε∞ is 5.60 and ε₀ is 19.8, and 1/ε∞ − 1/ε₀, as a mean over directions, is 0.128. The longitudinal polar modes that screen most lie between 22 and 78 meV. One mean stands for them only roughly.", "Electrons, at the zone-boundary point k = (0.5, 0.5, −0.5): the conductivity mass is 1.5, and α uses ⟨√m⟩² = 1.5, over 2 bands. Summed over the polar modes, α is 2.54, and with a mean phonon of 53 meV the length √(ħ/2mω) is 7.0 Å. The polaron is bound by 140 meV, and its mass is 2.4. The bands' mixing, which is left out, would make the polaron heavier. None of these numbers for the electrons counts as a value, since in r²SCAN another valley at Γ, or a flat stretch of the band, lies within 0.05 eV of their edge, and the model leaves that out.", "Holes, at the zone-boundary point k = (0.5, 0.5, −0.5): the conductivity mass is 2.2, and α uses ⟨√m⟩² = 2.2, over 2 bands. Summed over the polar modes, α is 3.16, and with a mean phonon of 53 meV the length √(ħ/2mω) is 5.6 Å. The polaron is bound by 175 meV, and its mass is 4.4. The bands' mixing, which is left out, would make the polaron heavier. So heavy a carrier, with so short a length, may really be a small polaron, which this model doesn't describe. Another valley at Γ, 0.07 eV further from the gap, is left out."]}, "run_times": {"this_property": ["r²SCAN DFPT Γ-point phonons, permittivity and Born charges with their ground state (20 atoms, 60 k-points, further k-points of its own for the field's response): 2.2 min on 16 vCPUs (Intel Xeon).", "r²SCAN single point with band energies (20 atoms, 36 k-points, bands at 105 k-points): 17 s on 16 vCPUs (Intel Xeon).", "r²SCAN single point with band energies, 5 runs (20 atoms, 36 k-points): from 13 s (bands at 5 k-points) to 20 s (bands at 15 k-points) on 4 vCPUs (Intel Xeon), summing to 83 s.", "Together these used 45 vCPU-minutes."]}}